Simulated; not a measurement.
{"formula": "Fe2CoNi3", "space_group": "Cmmm", "property": "electric field gradients and quadrupole couplings", "method": {"name": "r²SCAN", "program": "our DFT code", "known_error": "In our tests on 74 crystals, none a known magnet or with a U, 83 quadrupole couplings lay typically 10% from the measured ones, but small ones can be far off, and in four salts with nearly degenerate d orbitals Fe's Mössbauer splittings were mostly 1.6 to 3 times too large."}, "notes": ["The gradients are for atoms at rest. Vzz is the tensor's principal value of largest size. A coupling is the size of eQVzz/h, for the isotope's tabulated quadrupole moment Q (Stone, IAEA, INDC(NDS)-0833, 2021). A site's number counts its element's sites in the structure's order.", "The gradients are those of the magnetic state, whose order, uneven filling of the orbitals or slight distortion can give a site a gradient or an asymmetry that the structure's symmetry forbids. Where it makes a site's atoms differ, the largest is given. An NQR line leaves out the hyperfine field of that order, which would split it.", "The remaining notes are on the crystal's structure and ground state.", "r²SCAN puts the magnetic metals Cr, Fe and Co too low in energy beside many of their compounds, so one that has been made can seem unstable, most of all where that element is among its competing phases.", "r²SCAN can give a metal moments that are too large, or that the real one lacks, and can choose the wrong order."], "caution": "Some of these results are doubtful; see the notes after them.", "structure": {"cell": {"a": 3.5, "b": 10.615, "c": 3.556}, "sites": [["Fe", "4i", 0, 0.3384, 0], ["Co", "2a", 0, 0, 0], ["Ni", "2c", 0.5, 0, 0.5], ["Ni", "4j", 0, 0.166, 0.5]], "relaxed_in": "r²SCAN", "starting_structure": "a calculated one from the Alexandria database"}, "values": {"sites": {"Fe": {"Vzz_1e21_V_per_m2": 1.33, "asymmetry": 0.19}, "Co": {"Vzz_1e21_V_per_m2": -1.62, "asymmetry": 0.6, "Vzz_axis": "along c", "isotope": "59Co", "quadrupole_coupling_size_MHz": 16.4, "highest_NQR_line_MHz": 3.39}, "Ni1": {"Vzz_1e21_V_per_m2": -1.07, "asymmetry": 0.22, "isotope": "61Ni", "quadrupole_coupling_size_MHz": 4.21, "highest_NQR_line_MHz": 2.12}, "Ni2": {"Vzz_1e21_V_per_m2": -1.64, "asymmetry": 0.34, "isotope": "61Ni", "quadrupole_coupling_size_MHz": 6.43, "highest_NQR_line_MHz": 3.28}}}, "ground_state": {"method": "r²SCAN", "program": "our DFT code", "energy_above_hull_meV_per_atom": 53, "magnetic_order": "ferromagnetic"}, "notes_on_the_results": {"notes": ["By Löwdin's projections, Co's d orbitals hold 7.77 electrons, and dxy + dx²−y² − (dxz + dyz)/2 − dz² is −0.07, with z along the axis of Vzz. These counts move charge from anions to cations, so they compare only between sites with like neighbours, and to about 0.03 electron. A positive imbalance makes Vzz more positive, but uneven p orbitals, which aren't counted, often outweigh it.", "The gradient at Ni1 and Ni2 is less sure than the known error says. In our repeats of gradients over 0.3 × 10²¹ V/m² that passed our other checks, our DFT code's and VASP's sizes differed by over a quarter at 17 of 48 sites of Ni and 12 of 44 of Ir, against 4% of all others.", "At Fe, Ni1 and Ni2, a coarser mesh of k-points may change the gradient by up to a quarter, or by 0.04 × 10²¹ V/m² where it is small."]}, "run_times": {"this_property": ["Our DFT code, r²SCAN single point with electric field gradients, 2 runs (6 atoms, spin-polarised): 56 s (2,808 k-points) and 85 s (5,760 k-points) on 16 vCPUs (AMD EPYC).", "Our DFT code, r²SCAN single point (6 atoms, 1,344 k-points, spin-polarised): 59 s on 4 vCPUs (AMD EPYC).", "Together these used 42 vCPU-minutes."]}}